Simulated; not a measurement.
{"formula": "Nb2PdAu", "space_group": "P4/mmm", "property": "plasma frequency and Fermi velocity", "method": {"name": "r²SCAN", "program": "The DFT code and BoltzTraP2 26.3.1", "known_error": "In our tests on 28 metals, its plasma frequencies missed the measured ones by 13% in the median and were mostly too high, most of all in the magnets Fe and FeSn, at 1.7 and 2.6 times the measured."}, "notes": ["BoltzTraP2 interpolated the bands from 693 irreducible k-points. The sums over the Fermi surface are at 300 K, without spin–orbit coupling. The plasma frequency is Drude's, unscreened. All electrons are taken to have one mean free path λ, which isn't calculated. Correlations that make electrons heavier are left out."], "structure": {"cell": {"a": 3.981, "c": 4.205}, "sites": [["Nb", "2e", 0, 0.5, 0.5], ["Pd", "1a", 0, 0, 0], ["Au", "1c", 0.5, 0.5, 0]], "relaxed_in": "r²SCAN", "starting_structure": "a calculated one from the Alexandria database"}, "values": {"plasma_frequency_eV": 6.24, "rms_fermi_velocity_1e5_m_per_s": 6.3, "resistivity_times_mean_free_path_1e-16_ohm_m2": 8.48, "lowest_plasma_frequency_eV": 5.46, "highest_plasma_frequency_eV": 6.59, "resistivity_times_mean_free_path_along_best_axis_1e-16_ohm_m2": 7.4, "resistivity_times_mean_free_path_along_worst_axis_1e-16_ohm_m2": 12.0}, "ground_state": {"method": "r²SCAN", "program": "dft", "energy_above_hull_meV_per_atom": 41, "magnetic_order": "none"}, "notes_on_the_results": {"notes": ["The plasma frequency is 6.59 eV in the ab plane and 5.46 along c, with a root mean square of 6.24. On their own k-mesh, these sums have 0.62 states per eV and atom at the Fermi level.", "The resistivity times λ is 7.40 × 10⁻¹⁶ Ω m² in the ab plane and 12.0 along c, with a harmonic mean of 8.48."]}, "run_times": {"this_property": ["r²SCAN single point with band energies, 5 runs (4 atoms, 640 k-points): from 9 s (bands at 115 k-points) to 13 s (bands at 320 k-points) on 4 vCPUs (AMD EPYC), summing to 56 s.", "BoltzTraP2, band interpolation and Boltzmann transport, 3 runs (4 atoms, 5 bands): from 9 s (115 irreducible k-points) to 13 s (693 irreducible k-points) on 4 vCPUs (AMD EPYC), summing to 31 s.", "Together these used 5.8 vCPU-minutes."]}}